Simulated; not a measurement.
{"formula": "Sc6RhSe2", "space_group": "P-62m", "property": "plasma frequency and Fermi velocity", "method": {"name": "r²SCAN", "program": "The DFT code and BoltzTraP2 26.3.1", "known_error": "In our tests on 28 metals, its plasma frequencies missed the measured ones by 13% in the median and were mostly too high, most of all in the magnets Fe and FeSn, at 1.7 and 2.6 times the measured."}, "notes": ["BoltzTraP2 interpolated the bands from 260 irreducible k-points. The sums over the Fermi surface are at 300 K, without spin–orbit coupling. The plasma frequency is Drude's, unscreened. All electrons are taken to have one mean free path λ, which isn't calculated. Correlations that make electrons heavier are left out.", "These are the figures of the magnetic order that is given, and can change much with that order."], "caution": "The crystal's structure or ground state is in some doubt; see the notes after the results.", "values": {"plasma_frequency_eV": 1.91, "rms_fermi_velocity_1e5_m_per_s": 1.87, "resistivity_times_mean_free_path_1e-16_ohm_m2": 27.6, "lowest_plasma_frequency_eV": 1.43, "highest_plasma_frequency_eV": 2.61, "resistivity_times_mean_free_path_along_best_axis_1e-16_ohm_m2": 15.6, "resistivity_times_mean_free_path_along_worst_axis_1e-16_ohm_m2": 44.9, "spin_polarisation_of_current_percent": 16}, "structure": {"cell": {"a": 7.489, "c": 3.706}, "sites": [["Sc", "3f", 0.4001, 0, 0], ["Sc", "3g", 0.7494, 0, 0.5], ["Rh", "1a", 0, 0, 0], ["Se", "2d", "1/3", "2/3", 0.5]], "relaxed_in": "r²SCAN", "starting_structure": "a calculated one from the Alexandria database"}, "ground_state": {"method": "r²SCAN", "program": "dft", "energy_above_hull_meV_per_atom": 83, "magnetic_order": "ferromagnetic", "kind_of_order_is_decided_in_this_method": false}, "notes_on_the_results": {"notes": ["The plasma frequency is 1.43 eV in the ab plane and 2.61 along c, with a root mean square of 1.91.", "The resistivity times λ is 44.9 × 10⁻¹⁶ Ω m² in the ab plane and 15.6 along c, with a harmonic mean of 27.6.", "The mean plasma frequency is 1.45 eV for the majority spin and 1.24 eV for the minority spin, which add in squares. In these sums the two spins have 0.37 and 0.43 states per eV and atom, with root-mean-square velocities of 2.09 and 1.65 × 10⁵ m/s. With one relaxation time, the current's spin polarisation is 16%, in favour of the majority spin.", "The remaining notes are on the crystal's structure and ground state.", "The magnetic order is undecided, since the lowest states are too close to rank with confidence. DFT often gives a metal weak moments that the real one lacks, so this one's may not be real."]}, "run_times": {"this_property": ["r²SCAN single point with band energies, 5 runs (9 atoms, 637 k-points, spin-polarised): from 22 s (bands at 56 k-points) to 44 s (bands at 320 k-points) on 16 vCPUs (AMD EPYC), summing to 2.6 min.", "BoltzTraP2, band interpolation and Boltzmann transport, 3 runs (9 atoms, 16 bands): from 8 s (56 irreducible k-points) to 9 s (260 irreducible k-points) on 4 vCPUs (AMD EPYC), summing to 26 s.", "Together these used 43 vCPU-minutes."]}}